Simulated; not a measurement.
{"formula": "Cs2Al2As2O7", "space_group": "Imm2", "property": "infrared spectrum", "method": {"name": "r²SCAN, from the harmonic vibrations at Γ and the Born charges", "program": "dft", "known_error": "In our tests of r²SCAN on 200 measured infrared and Raman lines of 41 crystals, half of the frequencies were within 1.6% and nine in ten within 7%, soft ones worst, but no intensity was compared with a measurement."}, "notes": ["By symmetry, the optical modes are 6A2, seen in Raman spectra alone; and 11A1 + 8B1 + 11B2, seen in both Raman and infrared spectra.", "Only a few kinds of bond are examined in naming a mode's motion, so it may also stretch others.", "The lines are at their harmonic, transverse frequencies. Stability away from Γ wasn't calculated. Intensities are areas, averaged over directions and for a mole of the formula as it's written. A relative one has the largest as 100, and is null where symmetry forbids the line. Brackets give the direction of the field that is absorbed. Only the main shares of the kinetic energy are given.", "The remaining notes are on the crystal's structure and ground state.", "The gap in r²SCAN is typically 20 to 30% too narrow, by our tests."], "caution": "Some of these results are doubtful; see the notes after them.", "structure": {"cell": {"a": 5.485, "b": 10.058, "c": 8.894}, "sites": [["Cs", "2a", 0, 0, 0], ["Cs", "2b", 0, 0.5, 0.1463], ["Al", "4d", 0, 0.162, 0.406], ["As", "4d", 0, 0.2984, 0.7269], ["O", "2a", 0, 0, 0.3429], ["O", "4d", 0, 0.1608, 0.6049], ["O", "8e", 0.2433, 0.2464, 0.8437]], "relaxed_in": "r²SCAN", "starting_structure": "a calculated one from the Materials Project"}, "values": {"infrared_active_lines": 30, "strongest_line_cm-1": 736, "its_intensity_km_per_mol": 2176, "total_intensity_km_per_mol": 7252, "highest_polar_longitudinal_frequency_cm-1": 965, "lines": [{"frequency_cm-1": 22, "symmetry": "B1 (∥ a)", "relative_intensity": 0, "raman_active": true, "kinetic_energy": "O 79%, Cs 20%"}, {"frequency_cm-1": 37, "symmetry": "A2", "relative_intensity": null, "raman_active": true, "kinetic_energy": "O 50%, As 42%"}, {"frequency_cm-1": 52, "symmetry": "A1 (∥ c)", "relative_intensity": 0, "raman_active": true, "kinetic_energy": "Cs 84%"}, {"frequency_cm-1": 53, "symmetry": "B2 (∥ b)", "relative_intensity": 0, "raman_active": true, "kinetic_energy": "Cs 95%"}, {"frequency_cm-1": 54, "symmetry": "B1 (∥ a)", "relative_intensity": 0, "raman_active": true, "kinetic_energy": "Cs 74%"}, {"frequency_cm-1": 75, "symmetry": "A1 (∥ c)", "relative_intensity": 2, "raman_active": true, "kinetic_energy": "Cs 70%"}, {"frequency_cm-1": 77, "symmetry": "B2 (∥ b)", "relative_intensity": 2, "raman_active": true, "kinetic_energy": "Cs 51%, As 26%, O 17%"}, {"frequency_cm-1": 81, "symmetry": "B1 (∥ a)", "relative_intensity": 2, "raman_active": true, "kinetic_energy": "Cs 59%, O 26%"}, {"frequency_cm-1": 120, "symmetry": "B2 (∥ b)", "relative_intensity": 0, "raman_active": true, "kinetic_energy": "As 58%, O 31%"}, {"frequency_cm-1": 122, "symmetry": "B1 (∥ a)", "relative_intensity": 2, "raman_active": true, "kinetic_energy": "O 76%"}, {"frequency_cm-1": 140, "symmetry": "A1 (∥ c)", "relative_intensity": 0, "raman_active": true, "kinetic_energy": "As 72%, O 27%"}, {"frequency_cm-1": 171, "symmetry": "A2", "relative_intensity": null, "raman_active": true, "kinetic_energy": "O 67%, As 33%"}, {"frequency_cm-1": 199, "symmetry": "A1 (∥ c)", "relative_intensity": 0, "raman_active": true, "kinetic_energy": "O 68%, As 17%"}, {"frequency_cm-1": 245, "symmetry": "B2 (∥ b)", "relative_intensity": 0, "raman_active": true, "kinetic_energy": "O 35%, Al 34%, As 31%"}, {"frequency_cm-1": 268, "symmetry": "A2", "relative_intensity": null, "raman_active": true, "kinetic_energy": "O 100%"}, {"frequency_cm-1": 279, "symmetry": "B1 (∥ a)", "relative_intensity": 0, "raman_active": true, "kinetic_energy": "O 91%"}, {"frequency_cm-1": 288, "symmetry": "A1 (∥ c)", "relative_intensity": 1, "raman_active": true, "kinetic_energy": "O 74%, Al 15%"}, {"frequency_cm-1": 296, "symmetry": "B2 (∥ b)", "relative_intensity": 2, "raman_active": true, "kinetic_energy": "O 65%, Al 27%"}, {"frequency_cm-1": 305, "symmetry": "A2", "relative_intensity": null, "raman_active": true, "kinetic_energy": "O 62%, Al 36%"}, {"frequency_cm-1": 335, "symmetry": "B2 (∥ b)", "relative_intensity": 0, "raman_active": true, "kinetic_energy": "O 61%, Al 31%"}, {"frequency_cm-1": 355, "symmetry": "A1 (∥ c)", "relative_intensity": 20, "raman_active": true, "kinetic_energy": "O 76%, Al 17%"}, {"frequency_cm-1": 374, "symmetry": "B1 (∥ a)", "relative_intensity": 27, "raman_active": true, "kinetic_energy": "O 80%, Al 17%"}, {"frequency_cm-1": 503, "symmetry": "A1 (∥ c)", "relative_intensity": 0, "raman_active": true, "kinetic_energy": "O 66%, As 18%, Al 16%"}, {"frequency_cm-1": 509, "symmetry": "B2 (∥ b)", "relative_intensity": 0, "raman_active": true, "kinetic_energy": "O 60%, Al 26%"}, {"frequency_cm-1": 546, "symmetry": "B1 (∥ a)", "relative_intensity": 0, "raman_active": true, "kinetic_energy": "O 40%, Al 39%, As 21%"}, {"frequency_cm-1": 554, "symmetry": "A2", "relative_intensity": null, "raman_active": true, "kinetic_energy": "O 42%, Al 38%, As 20%"}, {"frequency_cm-1": 597, "symmetry": "A1 (∥ c)", "relative_intensity": 0, "raman_active": true, "kinetic_energy": "O 46%, Al 41%"}, {"frequency_cm-1": 602, "symmetry": "B2 (∥ b)", "relative_intensity": 35, "raman_active": true, "kinetic_energy": "O 59%, Al 24%, As 17%"}, {"frequency_cm-1": 657, "symmetry": "A1 (∥ c)", "relative_intensity": 14, "raman_active": true, "kinetic_energy": "Al 57%, O 36%"}, {"frequency_cm-1": 734, "symmetry": "A2", "relative_intensity": null, "raman_active": true, "kinetic_energy": "O 79%, Al 18%", "motion": "stretches Al–O and As–O"}, {"frequency_cm-1": 736, "symmetry": "B1 (∥ a)", "relative_intensity": 100, "raman_active": true, "kinetic_energy": "O 78%, Al 19%", "motion": "stretches Al–O and As–O"}, {"frequency_cm-1": 754, "symmetry": "A1 (∥ c)", "relative_intensity": 80, "raman_active": true, "kinetic_energy": "O 81%, Al 15%", "motion": "stretches Al–O and As–O"}, {"frequency_cm-1": 796, "symmetry": "B2 (∥ b)", "relative_intensity": 18, "raman_active": true, "kinetic_energy": "O 87%", "motion": "stretches As–O and Al–O"}, {"frequency_cm-1": 875, "symmetry": "B2 (∥ b)", "relative_intensity": 2, "raman_active": true, "kinetic_energy": "O 85%", "motion": "stretches Al–O and As–O"}, {"frequency_cm-1": 878, "symmetry": "A1 (∥ c)", "relative_intensity": 0, "raman_active": true, "kinetic_energy": "O 89%", "motion": "stretches As–O and Al–O"}, {"frequency_cm-1": 940, "symmetry": "B2 (∥ b)", "relative_intensity": 22, "raman_active": true, "kinetic_energy": "O 79%, Al 21%", "motion": "stretches Al–O"}]}, "ground_state": {"method": "r²SCAN", "program": "dft", "energy_above_hull_meV_per_atom": 0, "magnetic_order": "none"}, "notes_on_the_results": {"notes": ["The second strongest line, at 754 cm⁻¹, is 80% as strong as the strongest, so a small error could make them change places.", "The Born charges, as means over directions and each element's atoms, are 1.33 for Cs, 2.78 for Al, 2.22 for As and −1.81 for O. A line's dipole needn't follow from the mean Born charges, since their principal values run from 1.60 to 2.55 for As and from −3.03 to −1.04 for O.", "The lowest vibration at Γ, at 22 cm⁻¹, is too near zero to tell whether the crystal would distort."]}, "run_times": {"this_property": ["r²SCAN DFPT Γ-point phonons, permittivity and Born charges with their ground state (13 atoms, 45 k-points, further k-points of its own for the field's response): 32 s on 16 vCPUs (AMD EPYC)."]}}